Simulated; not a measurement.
{"formula": "C20H24N2O14Rb2", "space_group": "P-1", "property": "electric field gradients and quadrupole couplings", "method": {"name": "r²SCAN+rVV10", "program": "dft", "known_error": "In our tests on 74 crystals, 83 quadrupole couplings of various elements lay typically 10% from the measured ones, and within 25% four times in five, though small ones can be far off."}, "notes": ["The gradients are for atoms at rest. Vzz is the tensor's principal value of largest size. A coupling is the size of eQVzz/h, for the isotope's tabulated quadrupole moment Q (Stone, IAEA, INDC(NDS)-0833, 2021). A site's number counts its element's sites in the structure's order.", "Our tests had no ²H, and no ¹⁴N in a molecule. Where water or a CH₃, NH₃ or NH₄ group turns, a measured coupling is an average, and can be far smaller.", "The remaining notes are on the crystal's structure and ground state.", "The gap in r²SCAN+rVV10 is typically 20 to 30% too narrow, by our tests."], "caution": "Some of these results are doubtful; see the notes after them.", "structure": {"cell": {"a": 5.821, "b": 6.591, "c": 17.419, "alpha": 96.84, "beta": 92.44, "gamma": 115.51}, "sites": [["Rb", "2i", 0.1212, 0.2128, 0.3991], ["C", "2i", 0.0677, 0.1383, 0.1034], ["C", "2i", 0.0665, 0.0001, 0.9669], ["C", "2i", 0.0694, 0.8665, 0.8271], ["C", "2i", 0.3145, 0.7678, 0.3364], ["C", "2i", 0.3279, 0.2747, 0.1073], ["C", "2i", 0.3309, 0.1408, 0.9724], ["C", "2i", 0.4592, 0.2769, 0.0418], ["C", "2i", 0.4714, 0.1397, 0.9043], ["C", "2i", 0.4754, -0.0037, 0.7689], ["C", "2i", 0.4952, 0.806, 0.2736], ["O", "2i", 0.0409, 0.2355, 0.2369], ["O", "2i", 0.1194, 0.8019, 0.3242], ["O", "2i", 0.1303, 0.3601, 0.8262], ["O", "2i", 0.1934, 0.3073, 0.5641], ["O", "2i", 0.2986, 0.7381, 0.0933], ["O", "2i", 0.3515, 0.7599, 0.5589], ["O", "2i", 0.3606, 0.6938, 0.3957], ["N", "2i", 0.3348, 0.9929, 0.8371], ["H", "2i", -0.0157, 0.3342, 0.8554], ["H", "2i", 0.0528, 0.309, 0.7724], ["H", "2i", 0.0786, 0.279, 0.6059], ["H", "2i", 0.2867, 0.5957, 0.5602], ["H", "2i", 0.351, 0.3005, 0.5843], ["H", "2i", 0.3192, 0.1757, 0.7028], ["H", "2i", 0.3454, 0.7687, 0.5035], ["H", "2i", 0.3379, 0.9888, 0.211], ["H", "2i", 0.3369, 0.616, 0.9544], ["H", "2i", 0.3697, 0.8334, 0.7315], ["H", "2i", 0.4346, 0.3798, 0.1611], ["H", "2i", 0.411, 0.6481, 0.232]], "relaxed_in": "r²SCAN+rVV10", "starting_structure": "a measured one from the Crystallography Open Database"}, "values": {"sites": {"Rb": {"Vzz_1e21_V_per_m2": 3.54, "asymmetry": 0.61, "isotope": "87Rb", "quadrupole_coupling_size_MHz": 11.4, "highest_NQR_line_MHz": 6.05}, "C1": {"Vzz_1e21_V_per_m2": 2.36, "asymmetry": 0.58}, "C2": {"Vzz_1e21_V_per_m2": 2.86, "asymmetry": 0.07}, "C3": {"Vzz_1e21_V_per_m2": 3.33, "asymmetry": 0.73}, "C4": {"Vzz_1e21_V_per_m2": 4.09, "asymmetry": 0.3}, "C5": {"Vzz_1e21_V_per_m2": 3.83, "asymmetry": 0.19}, "C6": {"Vzz_1e21_V_per_m2": 2.38, "asymmetry": 0.55}, "C7": {"Vzz_1e21_V_per_m2": 3.7, "asymmetry": 0.13}, "C8": {"Vzz_1e21_V_per_m2": 3.27, "asymmetry": 0.73}, "C9": {"Vzz_1e21_V_per_m2": 3.63, "asymmetry": 0.44}, "C10": {"Vzz_1e21_V_per_m2": 0.72, "asymmetry": 0.93}, "O1": {"Vzz_1e21_V_per_m2": -15.5, "asymmetry": 0.09, "isotope": "17O", "quadrupole_coupling_size_MHz": 9.61, "highest_NQR_line_MHz": 2.88}, "O2": {"Vzz_1e21_V_per_m2": -12.0, "asymmetry": 0.65, "isotope": "17O", "quadrupole_coupling_size_MHz": 7.42, "highest_NQR_line_MHz": 2.08}, "O3": {"Vzz_1e21_V_per_m2": -13.7, "asymmetry": 0.83, "isotope": "17O", "quadrupole_coupling_size_MHz": 8.49, "highest_NQR_line_MHz": 2.31}, "O4": {"Vzz_1e21_V_per_m2": -11.1, "asymmetry": 0.97, "isotope": "17O", "quadrupole_coupling_size_MHz": 6.9, "highest_NQR_line_MHz": 1.83}, "O5": {"Vzz_1e21_V_per_m2": -15.6, "asymmetry": 0.13, "isotope": "17O", "quadrupole_coupling_size_MHz": 9.65, "highest_NQR_line_MHz": 2.88}, "O6": {"Vzz_1e21_V_per_m2": -13.3, "asymmetry": 0.86, "isotope": "17O", "quadrupole_coupling_size_MHz": 8.2, "highest_NQR_line_MHz": 2.22}, "O7": {"Vzz_1e21_V_per_m2": -12.2, "asymmetry": 0.63, "isotope": "17O", "quadrupole_coupling_size_MHz": 7.58, "highest_NQR_line_MHz": 2.13}, "N": {"Vzz_1e21_V_per_m2": -6.63, "asymmetry": 0.01, "Vzz_axis": "at 88° to its shortest bond (to C)", "isotope": "14N", "quadrupole_coupling_size_MHz": 3.28, "highest_NQR_line_MHz": 2.46}, "H1": {"Vzz_1e21_V_per_m2": 3.85, "asymmetry": 0.13, "isotope": "2H", "quadrupole_coupling_size_MHz": 0.266, "highest_NQR_line_MHz": 0.208}, "H2": {"Vzz_1e21_V_per_m2": 3.64, "asymmetry": 0.14, "isotope": "2H", "quadrupole_coupling_size_MHz": 0.252, "highest_NQR_line_MHz": 0.198}, "H3": {"Vzz_1e21_V_per_m2": 3.0, "asymmetry": 0.11, "isotope": "2H", "quadrupole_coupling_size_MHz": 0.207, "highest_NQR_line_MHz": 0.161}, "H4": {"Vzz_1e21_V_per_m2": 3.23, "asymmetry": 0.12, "isotope": "2H", "quadrupole_coupling_size_MHz": 0.223, "highest_NQR_line_MHz": 0.174}, "H5": {"Vzz_1e21_V_per_m2": 3.03, "asymmetry": 0.13, "isotope": "2H", "quadrupole_coupling_size_MHz": 0.209, "highest_NQR_line_MHz": 0.164}, "H6": {"Vzz_1e21_V_per_m2": 2.79, "asymmetry": 0.04, "isotope": "2H", "quadrupole_coupling_size_MHz": 0.193, "highest_NQR_line_MHz": 0.146}, "H7": {"Vzz_1e21_V_per_m2": 3.78, "asymmetry": 0.11, "isotope": "2H", "quadrupole_coupling_size_MHz": 0.261, "highest_NQR_line_MHz": 0.203}, "H8": {"Vzz_1e21_V_per_m2": 2.74, "asymmetry": 0.06, "isotope": "2H", "quadrupole_coupling_size_MHz": 0.189, "highest_NQR_line_MHz": 0.145}, "H9": {"Vzz_1e21_V_per_m2": 2.84, "asymmetry": 0.01, "isotope": "2H", "quadrupole_coupling_size_MHz": 0.196, "highest_NQR_line_MHz": 0.148}, "H10": {"Vzz_1e21_V_per_m2": 2.73, "asymmetry": 0.06, "isotope": "2H", "quadrupole_coupling_size_MHz": 0.188, "highest_NQR_line_MHz": 0.144}, "H11": {"Vzz_1e21_V_per_m2": 2.84, "asymmetry": 0.01, "isotope": "2H", "quadrupole_coupling_size_MHz": 0.196, "highest_NQR_line_MHz": 0.148}, "H12": {"Vzz_1e21_V_per_m2": 2.72, "asymmetry": 0.02, "isotope": "2H", "quadrupole_coupling_size_MHz": 0.188, "highest_NQR_line_MHz": 0.142}}}, "ground_state": {"method": "r²SCAN+rVV10", "program": "dft", "energy_above_hull_meV_per_atom": 116, "magnetic_order": "none"}, "notes_on_the_results": {"notes": ["By Löwdin's projections, N's p orbital along the axis of Vzz holds 1.52 electrons, and the two across it 1.19 each on average. These counts move charge from anions to cations, so they compare only between sites with like neighbours, and to about 0.03 electron. In our tests such counts followed large changes of a gradient, but not always those of about 10%.", "Where the asymmetry is near 1, Vzz's sign and axis say little."]}, "run_times": {"this_property": ["r²SCAN+rVV10 single point with electric field gradients (62 atoms, 70 k-points): 33 s on 16 vCPUs (AMD EPYC).", "r²SCAN+rVV10 single point (62 atoms, 70 k-points): 52 s on 16 vCPUs (AMD EPYC).", "Together these used 23 vCPU-minutes."]}}